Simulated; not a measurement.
{"formula": "LaMg14Al", "space_group": "P-6m2", "property": "plasma frequency and Fermi velocity", "method": {"name": "r²SCAN", "program": "The DFT code and BoltzTraP2 26.3.1", "known_error": "In our tests on 28 metals, its plasma frequencies missed the measured ones by 13% in the median and were mostly too high, most of all in the magnets Fe and FeSn, at 1.7 and 2.6 times the measured."}, "notes": ["BoltzTraP2 interpolated the bands from 800 irreducible k-points. The sums over the Fermi surface are at 300 K, without spin–orbit coupling. The plasma frequency is Drude's, unscreened. All electrons are taken to have one mean free path λ, which isn't calculated. Correlations that make electrons heavier are left out."], "caution": "The crystal's structure or ground state is in some doubt; see the notes after the results.", "structure": {"cell": {"a": 6.508, "c": 10.287}, "sites": [["La", "1a", 0, 0, 0], ["Mg", "2h", "1/3", "2/3", 0.2367], ["Mg", "3j", 0.5086, 0.4914, 0], ["Mg", "3k", 0.4957, 0.5043, 0.5], ["Mg", "6n", 0.8337, 0.1663, 0.2633], ["Al", "1b", 0, 0, 0.5]], "relaxed_in": "r²SCAN", "starting_structure": "a calculated one from the Alexandria database"}, "values": {"plasma_frequency_eV": 3.68, "rms_fermi_velocity_1e5_m_per_s": 4.83, "resistivity_times_mean_free_path_1e-16_ohm_m2": 20.7, "lowest_plasma_frequency_eV": 2.87, "highest_plasma_frequency_eV": 4.03, "resistivity_times_mean_free_path_along_best_axis_1e-16_ohm_m2": 17.8, "resistivity_times_mean_free_path_along_worst_axis_1e-16_ohm_m2": 30.5}, "ground_state": {"method": "r²SCAN", "program": "dft", "energy_above_hull_meV_per_atom": 112, "magnetic_order": "none"}, "notes_on_the_results": {"notes": ["The plasma frequency is 4.03 eV in the ab plane and 2.87 along c, with a root mean square of 3.68. On their own k-mesh, these sums have 0.52 states per eV and atom at the Fermi level.", "The resistivity times λ is 17.8 × 10⁻¹⁶ Ω m² in the ab plane and 30.5 along c, with a harmonic mean of 20.7.", "The remaining notes are on the crystal's structure and ground state.", "Another structure of this formula, one from the Materials Project in space group Amm2, lies 31 meV per atom below the crystal."]}, "run_times": {"this_property": ["r²SCAN single point with band energies, 9 runs (16 atoms, 144 k-points): from 15 s (bands at 56 k-points) to 78 s (bands at 800 k-points) on 16 vCPUs (Intel Xeon), summing to 6.7 min.", "BoltzTraP2, band interpolation and Boltzmann transport, 5 runs (16 atoms, 9 bands): from 5 s (24 irreducible k-points) to 11 s (800 irreducible k-points) on 4 vCPUs (AMD EPYC), summing to 37 s.", "Together these used 1.8 vCPU-hours."]}}